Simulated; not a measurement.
{"formula": "HfNi4Ga", "space_group": "F-43m", "property": "electric field gradients and quadrupole couplings", "method": {"name": "r²SCAN", "program": "our DFT code", "known_error": "In our tests on 74 crystals, 83 quadrupole couplings of various elements lay typically 10% from the measured ones, and within 25% four times in five, though small ones can be far off."}, "notes": ["The gradients are for atoms at rest. Vzz is the tensor's principal value of largest size. A coupling is the size of eQVzz/h, for the isotope's tabulated quadrupole moment Q (Stone, IAEA, INDC(NDS)-0833, 2021).", "Spin–orbit coupling is left out, which can move the gradients at and beside Hf. In our tests it moved some heavy elements' by next to nothing, and Bi's in Bi₂Se₃ by over half.", "The gradient at Ni is less sure than the known error says. In our repeats of gradients over 0.3 × 10²¹ V/m² that passed our other checks, our DFT code's and VASP's sizes differed by over a quarter at 17 of 48 sites of Ni and 12 of 44 of Ir, against 4% of all others."], "structure": {"cell": {"a": 6.704}, "sites": [["Hf", "4a", 0, 0, 0], ["Ni", "16e", 0.6245, 0.6245, 0.6245], ["Ga", "4c", 0.25, 0.25, 0.25]], "relaxed_in": "r²SCAN", "starting_structure": "a calculated one from the Alexandria database"}, "values": {"sites": {"Hf": {"Vzz_1e21_V_per_m2": 0.0}, "Ni": {"Vzz_1e21_V_per_m2": -5.33, "asymmetry": 0.0, "Vzz_axis": "along ⟨111⟩", "isotope": "61Ni", "quadrupole_coupling_size_MHz": 20.9, "highest_NQR_line_MHz": 10.4}, "Ga": {"Vzz_1e21_V_per_m2": 0.0}}}, "ground_state": {"method": "r²SCAN", "program": "our DFT code", "energy_above_hull_meV_per_atom": 57, "magnetic_order": "none"}, "notes_on_the_results": {"notes": ["Among the atoms of Ni, Vzz lies along 4 different directions.", "By Löwdin's projections, Ni's d orbitals hold 8.84 electrons, and dxy + dx²−y² − (dxz + dyz)/2 − dz² is +0.02, with z along the axis of Vzz. These counts move charge from anions to cations, so they compare only between sites with like neighbours, and to about 0.03 electron. A positive imbalance makes Vzz more positive, but uneven p orbitals, which aren't counted, often outweigh it."]}, "run_times": {"this_property": ["Our DFT code, r²SCAN single point with electric field gradients, 2 runs (6 atoms): 24 s (14×14×14 k-mesh) and 36 s (17×17×17 k-mesh) on 4 vCPUs (Intel Xeon).", "Our DFT code, r²SCAN single point (6 atoms, 11×11×11 k-mesh): 18 s on 4 vCPUs (Intel Xeon).", "Together these used 5.2 vCPU-minutes."]}}